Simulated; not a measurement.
{"material": "amorphous Zn₀.₆Si₀.₄O₁.₄ on GaN", "family": "amorphous insulators on GaN and silicon carbide", "design": {"channel": "GaN", "host": "Zn", "guest": "Si", "share": 0.4, "nitrogen": 0}, "what": "one periodic stack of amorphous Zn₀.₆Si₀.₄O₁.₄ and GaN(0001), with two interfaces", "formula": "Ga120Zn33H18N120O86Si22", "method": "Quenched from the melt with the learned potential PET-MAD, and partly relaxed in r²SCAN with the channel's inner planes held. The barriers use this stack's line-up, HSE06 edges for the channel, and dielectric-dependent PBE0 edges for the vibrating glass. The channel is two mirrored halves, whose backs are capped with hydrogen and face each other across a gap.", "check_against_measurements": {"summary": "Barriers for holes were compared with 18 photoemission values from three groups, mostly of simple oxides on GaN. A change of insulator within one group's values was 0.63 eV off, against 1.03 eV for predicting no change, but among the metal oxides alone it was hardly better than predicting no change. Barriers for electrons failed the same check (1.6 eV off, no better than no change), and oxynitrides, the interface's own dipole and the other properties are unchecked.", "properties": {"barrier for holes": {"bar": "missed, with an error in a change of 0.63 eV, where 0.5 was allowed and predicting no change gives 1.03", "least_change_taken_as_resolved": "0.65 eV"}}, "failed": {"barrier for electrons": "an error in a change of 1.63 eV, against a bar of 0.50 and 1.60 for predicting no change"}}, "known_limit": "Against 12 measured cases on GaN and SiC, ten of this method's conduction edges were within about 0.8 eV, as often high as low. MgO's was about 3 eV too low, and that of an oxide of Al and Ti 1.5 eV too high. So a change in the barrier for electrons between insulators was no better than predicting none.", "caveats": ["By our own rule, a cell is partly crystallised if its cations' strongest Bragg peak is over half a perfect crystal's. Glassy ones have 0.15 to 0.4 of it, and some lie between.", "The hybrid's gaps of these glasses can miss those of real films by about 2 eV either way. Silica's is 9.9 eV against a measured 8.9 (Afanas'ev and Stesmans, 2000), and MgO's barriers on GaN are 2.3 eV for holes and 0.1 for electrons, against a measured 1.2 and 2.8 (Supardan and colleagues, 2019)."], "against_photoemission": "This very pair wasn't compared. In the check's ZnO on GaN, the barrier for holes is 0.71 eV below one group's measured value. This design may miss by another amount.", "quench_ps": 14.1, "partly_crystallised": false, "strongest_bragg_peak_of_the_cations": 0.208, "barriers_ev": {"electrons": 1.615, "holes": 1.12}, "r2scan_gap_at_one_k_point_ev": 1.098, "largest_force_left_ev_angstrom": 0.211, "structure_from_learned_potential": {"lattice_angstrom": [[9.567, 5.524, 0.0], [-9.567, 5.524, 0.0], [0.0, 0.0, 49.919]], "sites_fractional": [["Ga", 0.0028, 0.5036, 0.5629], ["Ga", 0.1684, 0.8347, 0.5625], ["Ga", 0.9997, 0.9972, 0.5611], ["Ga", 0.1687, 0.3348, 0.56], ["Ga", 0.3337, 0.6666, 0.5621], ["Ga", 0.333, 0.1676, 0.562], ["Ga", 0.4997, 0.4995, 0.5609], ["Ga", 0.6701, 0.8321, 0.5632], ["Ga", 0.5059, 0.9996, 0.5616], ["Ga", 0.6663, 0.3275, 0.5614], ["Ga", 0.8352, 0.6689, 0.559], ["Ga", 0.8378, 0.1685, 0.5613], ["N", 0.1666, 0.6676, 0.5492], ["N", 0.3389, 0.003, 0.5503], ["N", 0.1652, 0.1648, 0.5487], ["N", 0.334, 0.5013, 0.5482], ["N", 0.5046, 0.8328, 0.5497], ["N", 0.5019, 0.3313, 0.5493], ["N", 0.6652, 0.6659, 0.5487], ["N", 0.8338, 0.0001, 0.5495], ["N", 0.6702, 0.1655, 0.5482], ["N", 0.8329, 0.4977, 0.5498], ["N", 0.0036, 0.8342, 0.5478], ["N", 0.0023, 0.3367, 0.5495], ["Ga", 0.1666, 0.6668, 0.5103], ["Ga", 0.3341, 0.0003, 0.5105], ["Ga", 0.1664, 0.1661, 0.5097], ["Ga", 0.3336, 0.5008, 0.5096], ["Ga", 0.5009, 0.833, 0.5103], ["Ga", 0.5002, 0.3329, 0.51], ["Ga", 0.6659, 0.6668, 0.5097], ["Ga", 0.833, 0.9996, 0.5101], ["Ga", 0.6669, 0.1663, 0.5096], ["Ga", 0.8335, 0.4992, 0.5101], ["Ga", 0.0013, 0.8339, 0.5094], ["Ga", 0.0002, 0.3342, 0.51], ["N", 0.0, 0.5, 0.4972], ["N", 0.1667, 0.8333, 0.4972], ["N", 0.0, 0.0, 0.4972], ["N", 0.1667, 0.3333, 0.4972], ["N", 0.3333, 0.6667, 0.4972], ["N", 0.3333, 0.1667, 0.4972], ["N", 0.5, 0.5, 0.4972], ["N", 0.6667, 0.8333, 0.4972], ["N", 0.5, 0.0, 0.4972], ["N", 0.6667, 0.3333, 0.4972], ["N", 0.8333, 0.6667, 0.4972], ["N", 0.8333, 0.1667, 0.4972], ["Ga", 0.0, 0.5, 0.458], ["Ga", 0.1667, 0.8333, 0.458], ["Ga", 0.0, 0.0, 0.458], ["Ga", 0.1667, 0.3333, 0.458], ["Ga", 0.3333, 0.6667, 0.458], ["Ga", 0.3333, 0.1667, 0.458], ["Ga", 0.5, 0.5, 0.458], ["Ga", 0.6667, 0.8333, 0.458], ["Ga", 0.5, 0.0, 0.458], ["Ga", 0.6667, 0.3333, 0.458], ["Ga", 0.8333, 0.6667, 0.458], ["Ga", 0.8333, 0.1667, 0.458], ["N", 0.1667, 0.6667, 0.4452], ["N", 0.3333, 1.0, 0.4452], ["N", 0.1667, 0.1667, 0.4452], ["N", 0.3333, 0.5, 0.4452], ["N", 0.5, 0.8333, 0.4452], ["N", 0.5, 0.3333, 0.4452], ["N", 0.6667, 0.6667, 0.4452], ["N", 0.8333, 1.0, 0.4452], ["N", 0.6667, 0.1667, 0.4452], ["N", 0.8333, 0.5, 0.4452], ["N", 0.0, 0.8333, 0.4452], ["N", 1.0, 0.3333, 0.4452], ["Ga", 0.1667, 0.6667, 0.406], ["Ga", 0.3333, 1.0, 0.406], ["Ga", 0.1667, 0.1667, 0.406], ["Ga", 0.3333, 0.5, 0.406], ["Ga", 0.5, 0.8333, 0.406], ["Ga", 0.5, 0.3333, 0.406], ["Ga", 0.6667, 0.6667, 0.406], ["Ga", 0.8333, 1.0, 0.406], ["Ga", 0.6667, 0.1667, 0.406], ["Ga", 0.8333, 0.5, 0.406], ["Ga", 0.0, 0.8333, 0.406], ["Ga", 1.0, 0.3333, 0.406], ["N", 0.0, 0.5, 0.3932], ["N", 0.1667, 0.8333, 0.3932], ["N", 0.0, 0.0, 0.3932], ["N", 0.1667, 0.3333, 0.3932], ["N", 0.3333, 0.6667, 0.3932], ["N", 0.3333, 0.1667, 0.3932], ["N", 0.5, 0.5, 0.3932], ["N", 0.6667, 0.8333, 0.3932], ["N", 0.5, 0.0, 0.3932], ["N", 0.6667, 0.3333, 0.3932], ["N", 0.8333, 0.6667, 0.3932], ["N", 0.8333, 0.1667, 0.3932], ["Ga", 0.0, 0.5, 0.3539], ["Ga", 0.1667, 0.8333, 0.3539], ["Ga", 0.0, 0.0, 0.3539], ["Ga", 0.1667, 0.3333, 0.3539], ["Ga", 0.3333, 0.6667, 0.3539], ["Ga", 0.3333, 0.1667, 0.3539], ["Ga", 0.5, 0.5, 0.3539], ["Ga", 0.6667, 0.8333, 0.3539], ["Ga", 0.5, 0.0, 0.3539], ["Ga", 0.6667, 0.3333, 0.3539], ["Ga", 0.8333, 0.6667, 0.3539], ["Ga", 0.8333, 0.1667, 0.3539], ["N", 0.1667, 0.6667, 0.3411], ["N", 0.3333, 1.0, 0.3411], ["N", 0.1667, 0.1667, 0.3411], ["N", 0.3333, 0.5, 0.3411], ["N", 0.5, 0.8333, 0.3411], ["N", 0.5, 0.3333, 0.3411], ["N", 0.6667, 0.6667, 0.3411], ["N", 0.8333, 1.0, 0.3411], ["N", 0.6667, 0.1667, 0.3411], ["N", 0.8333, 0.5, 0.3411], ["N", 0.0, 0.8333, 0.3411], ["N", 1.0, 0.3333, 0.3411], ["H", 0.3333, 1.0, 0.3207], ["H", 0.1667, 0.1667, 0.3207], ["H", 0.3333, 0.5, 0.3207], ["H", 0.5, 0.8333, 0.3207], ["H", 0.6667, 0.6667, 0.3207], ["H", 0.6667, 0.1667, 0.3207], ["H", 0.8333, 0.5, 0.3207], ["H", 0.0, 0.8333, 0.3207], ["H", 1.0, 0.3333, 0.3207], ["Ga", 0.9973, 0.5041, 0.9992], ["Ga", 0.1677, 0.8366, 0.0011], ["Ga", 0.9941, 0.9958, 0.9986], ["Ga", 0.1693, 0.3356, 0.001], ["Ga", 0.3349, 0.6635, 0.0002], ["Ga", 0.3307, 0.1653, 0.0003], ["Ga", 0.497, 0.4992, 0.0026], ["Ga", 0.6771, 0.827, 0.9994], ["Ga", 0.5044, 0.9987, 0.999], ["Ga", 0.6662, 0.336, 0.9987], ["Ga", 0.8262, 0.6842, 0.9992], ["Ga", 0.8382, 0.1707, 0.9986], ["N", 0.1686, 0.6692, 0.0119], ["N", 0.3386, 0.0013, 0.0127], ["N", 0.164, 0.1646, 0.0125], ["N", 0.3302, 0.4998, 0.0149], ["N", 0.5064, 0.8318, 0.0108], ["N", 0.497, 0.3299, 0.0125], ["N", 0.6598, 0.6605, 0.0158], ["N", 0.8348, 0.0051, 0.0126], ["N", 0.6694, 0.1679, 0.0117], ["N", 0.8303, 0.5093, 0.011], ["N", 0.0015, 0.8358, 0.013], ["N", 0.0012, 0.3381, 0.0122], ["Ga", 0.1668, 0.6665, 0.0516], ["Ga", 0.3346, 0.0005, 0.0519], ["Ga", 0.1661, 0.1661, 0.0517], ["Ga", 0.3329, 0.5, 0.0529], ["Ga", 0.5016, 0.8331, 0.0512], ["Ga", 0.5, 0.3327, 0.0519], ["Ga", 0.6664, 0.6662, 0.0534], ["Ga", 0.8339, 0.0011, 0.0516], ["Ga", 0.6675, 0.1668, 0.0512], ["Ga", 0.8325, 0.5017, 0.0509], ["Ga", 0.9996, 0.8336, 0.052], ["Ga", 0.9999, 0.3337, 0.0516], ["N", 0.0, 0.5, 0.0648], ["N", 0.1667, 0.8333, 0.0648], ["N", 0.0, 0.0, 0.0648], ["N", 0.1667, 0.3333, 0.0648], ["N", 0.3333, 0.6667, 0.0648], ["N", 0.3333, 0.1667, 0.0648], ["N", 0.5, 0.5, 0.0648], ["N", 0.6667, 0.8333, 0.0648], ["N", 0.5, 0.0, 0.0648], ["N", 0.6667, 0.3333, 0.0648], ["N", 0.8333, 0.6667, 0.0648], ["N", 0.8333, 0.1667, 0.0648], ["Ga", 0.0, 0.5, 0.1041], ["Ga", 0.1667, 0.8333, 0.1041], ["Ga", 0.0, 0.0, 0.1041], ["Ga", 0.1667, 0.3333, 0.1041], ["Ga", 0.3333, 0.6667, 0.1041], ["Ga", 0.3333, 0.1667, 0.1041], ["Ga", 0.5, 0.5, 0.1041], ["Ga", 0.6667, 0.8333, 0.1041], ["Ga", 0.5, 0.0, 0.1041], ["Ga", 0.6667, 0.3333, 0.1041], ["Ga", 0.8333, 0.6667, 0.1041], ["Ga", 0.8333, 0.1667, 0.1041], ["N", 0.1667, 0.6667, 0.1169], ["N", 0.3333, 1.0, 0.1169], ["N", 0.1667, 0.1667, 0.1169], ["N", 0.3333, 0.5, 0.1169], ["N", 0.5, 0.8333, 0.1169], ["N", 0.5, 0.3333, 0.1169], ["N", 0.6667, 0.6667, 0.1169], ["N", 0.8333, 1.0, 0.1169], ["N", 0.6667, 0.1667, 0.1169], ["N", 0.8333, 0.5, 0.1169], ["N", 0.0, 0.8333, 0.1169], ["N", 1.0, 0.3333, 0.1169], ["Ga", 0.1667, 0.6667, 0.1561], ["Ga", 0.3333, 1.0, 0.1561], ["Ga", 0.1667, 0.1667, 0.1561], ["Ga", 0.3333, 0.5, 0.1561], ["Ga", 0.5, 0.8333, 0.1561], ["Ga", 0.5, 0.3333, 0.1561], ["Ga", 0.6667, 0.6667, 0.1561], ["Ga", 0.8333, 1.0, 0.1561], ["Ga", 0.6667, 0.1667, 0.1561], ["Ga", 0.8333, 0.5, 0.1561], ["Ga", 0.0, 0.8333, 0.1561], ["Ga", 1.0, 0.3333, 0.1561], ["N", 0.0, 0.5, 0.1689], ["N", 0.1667, 0.8333, 0.1689], ["N", 0.0, 0.0, 0.1689], ["N", 0.1667, 0.3333, 0.1689], ["N", 0.3333, 0.6667, 0.1689], ["N", 0.3333, 0.1667, 0.1689], ["N", 0.5, 0.5, 0.1689], ["N", 0.6667, 0.8333, 0.1689], ["N", 0.5, 0.0, 0.1689], ["N", 0.6667, 0.3333, 0.1689], ["N", 0.8333, 0.6667, 0.1689], ["N", 0.8333, 0.1667, 0.1689], ["Ga", 0.0, 0.5, 0.2081], ["Ga", 0.1667, 0.8333, 0.2081], ["Ga", 0.0, 0.0, 0.2081], ["Ga", 0.1667, 0.3333, 0.2081], ["Ga", 0.3333, 0.6667, 0.2081], ["Ga", 0.3333, 0.1667, 0.2081], ["Ga", 0.5, 0.5, 0.2081], ["Ga", 0.6667, 0.8333, 0.2081], ["Ga", 0.5, 0.0, 0.2081], ["Ga", 0.6667, 0.3333, 0.2081], ["Ga", 0.8333, 0.6667, 0.2081], ["Ga", 0.8333, 0.1667, 0.2081], ["N", 0.1667, 0.6667, 0.2209], ["N", 0.3333, 1.0, 0.2209], ["N", 0.1667, 0.1667, 0.2209], ["N", 0.3333, 0.5, 0.2209], ["N", 0.5, 0.8333, 0.2209], ["N", 0.5, 0.3333, 0.2209], ["N", 0.6667, 0.6667, 0.2209], ["N", 0.8333, 1.0, 0.2209], ["N", 0.6667, 0.1667, 0.2209], ["N", 0.8333, 0.5, 0.2209], ["N", 0.0, 0.8333, 0.2209], ["N", 1.0, 0.3333, 0.2209], ["H", 0.3333, 1.0, 0.2414], ["H", 0.1667, 0.1667, 0.2414], ["H", 0.3333, 0.5, 0.2414], ["H", 0.5, 0.8333, 0.2414], ["H", 0.6667, 0.6667, 0.2414], ["H", 0.6667, 0.1667, 0.2414], ["H", 0.8333, 0.5, 0.2414], ["H", 0.0, 0.8333, 0.2414], ["H", 1.0, 0.3333, 0.2414], ["Si", 0.3514, 0.5056, 0.9524], ["O", 0.1174, 0.7154, 0.6548], ["O", 0.095, 0.6714, 0.922], ["O", 0.2973, 0.6236, 0.8697], ["O", 0.3361, 0.6868, 0.598], ["Zn", 0.2455, 0.4808, 0.8975], ["O", 0.547, 0.365, 0.6769], ["O", 0.1215, 0.6444, 0.7378], ["O", 0.6601, 0.6305, 0.792], ["O", 0.5975, 0.135, 0.6938], ["Zn", 0.3703, 0.5849, 0.8376], ["Si", 0.0415, 0.6627, 0.764], ["Si", 0.2704, 0.7734, 0.6703], ["O", 0.9771, 0.0157, 0.8032], ["O", 0.4218, 0.9179, 0.7488], ["O", 0.1785, 0.3362, 0.5977], ["O", 0.7942, 0.3703, 0.6708], ["O", 0.1661, 0.9847, 0.9186], ["Zn", 0.0969, 0.9592, 0.7861], ["O", 0.986, 0.0843, 0.8576], ["Zn", 0.839, 0.9703, 0.9447], ["O", 0.5894, 0.5179, 0.7251], ["O", 0.2965, 0.0945, 0.7834], ["O", 0.9759, 0.7779, 0.8306], ["O", 0.3121, 0.9254, 0.6846], ["O", 0.7064, 0.5049, 0.6391], ["O", 0.2834, 0.1413, 0.7003], ["Zn", 0.0728, 0.8098, 0.9025], ["O", 0.8314, 0.6795, 0.5958], ["O", 0.683, 0.1459, 0.6427], ["Si", 0.0195, 0.3089, 0.6829], ["Zn", 0.8273, 0.5081, 0.6125], ["O", 0.1137, 0.3675, 0.7738], ["O", 0.649, 0.3097, 0.9626], ["Zn", 0.7712, 0.2646, 0.9424], ["O", 0.3029, 0.1851, 0.5989], ["Zn", 0.0227, 0.3519, 0.6172], ["O", 0.4868, 0.7647, 0.8214], ["O", 0.9739, 0.4975, 0.9633], ["Zn", 0.1106, 0.4977, 0.8553], ["O", 0.1608, 0.7977, 0.8674], ["Si", 0.7106, 0.4536, 0.6692], ["O", 0.5102, 0.9936, 0.8025], ["O", 0.0362, 0.0046, 0.7476], ["O", 0.3232, 0.6383, 0.9625], ["Zn", 0.3409, 0.9404, 0.7823], ["Si", 0.5044, 0.4973, 0.7987], ["Zn", 0.9807, 0.9373, 0.8406], ["Si", 0.3915, 0.2342, 0.7669], ["O", 0.5818, 0.648, 0.6781], ["O", 0.2679, 0.6729, 0.6941], ["O", 0.5641, 0.0163, 0.5982], ["Zn", 0.4961, 0.3224, 0.713], ["O", 0.6768, 0.3203, 0.8637], ["Si", 0.5443, 0.9592, 0.9318], ["O", 0.398, 0.5252, 0.7791], ["O", 0.7949, 0.8094, 0.9737], ["Zn", 0.7132, 0.6403, 0.7551], ["O", 0.3133, 0.1369, 0.9617], ["O", 0.4004, 0.8565, 0.9156], ["Zn", 0.5666, 0.928, 0.7684], ["O", 0.1415, 0.811, 0.7789], ["Si", 0.1748, 0.5667, 0.7177], ["O", 0.0397, 0.0227, 0.9612], ["Zn", 0.2624, 0.7613, 0.944], ["Zn", 0.9577, 0.747, 0.665], ["O", 0.6952, 0.8239, 0.6011], ["Zn", 0.2328, 0.2346, 0.6677], ["Zn", 0.4789, 0.0437, 0.7215], ["O", 0.8993, 0.6785, 0.8811], ["O", 0.9189, 0.3005, 0.812], ["O", 0.9661, 0.5398, 0.8477], ["O", 0.7904, 0.598, 0.6876], ["Si", 0.8387, 0.8184, 0.611], ["O", 0.4631, 0.4653, 0.5966], ["Zn", 0.7867, 0.4764, 0.8854], ["Si", 0.2136, 0.9962, 0.6831], ["O", 0.0697, 0.3584, 0.6528], ["O", 0.1127, 0.2419, 0.6943], ["O", 0.8562, 0.1841, 0.6835], ["Zn", 0.8885, 0.994, 0.7684], ["Zn", 0.5207, 0.509, 0.6523], ["O", 0.7173, 0.9759, 0.8254], ["Si", 0.1673, 0.9989, 0.9502], ["O", 0.4604, 0.4846, 0.8288], ["O", 0.4686, 0.2055, 0.7422], ["Zn", 0.4986, 0.8266, 0.6176], ["O", 0.7661, 0.7738, 0.7208], ["Si", 0.0039, 0.5111, 0.9315], ["O", 0.0002, 0.5277, 0.7829], ["Si", 0.7248, 0.1997, 0.6741], ["Zn", 0.9055, 0.1277, 0.8254], ["Zn", 0.9601, 0.8307, 0.727], ["O", 0.851, 0.4244, 0.9171], ["O", 0.7004, 0.8799, 0.7693], ["O", 0.8331, 0.191, 0.8687], ["O", 0.1987, 0.0492, 0.6532], ["Zn", 0.6702, 0.7988, 0.806], ["O", 0.6557, 0.9107, 0.9331], ["Zn", 0.82, 0.334, 0.8413], ["Si", 0.6902, 0.1649, 0.6108], ["O", 0.5091, 0.9662, 0.8576], ["Si", 0.9693, 0.1843, 0.8803], ["O", 0.6797, 0.2997, 0.5988], ["O", 0.1686, 0.8613, 0.9639], ["O", 0.2687, 0.5115, 0.7332], ["O", 0.3741, 0.4921, 0.9217], ["Si", 0.2676, 0.4301, 0.7602], ["O", 0.9766, 0.9605, 0.5978], ["O", 0.9599, 0.1292, 0.9108], ["O", 0.91, 0.6747, 0.7524], ["O", 0.485, 0.9832, 0.9613], ["O", 0.1746, 0.8486, 0.5988], ["Si", 0.6723, 0.64, 0.7022], ["O", 0.0437, 0.4334, 0.7036], ["O", 0.8602, 0.1708, 0.9612], ["Zn", 0.0462, 0.2593, 0.9405], ["O", 0.8421, 0.1909, 0.5991], ["O", 0.0594, 0.8819, 0.6937], ["O", 0.6007, 0.1194, 0.9186], ["Si", 0.5514, 0.9301, 0.8286], ["Si", 0.3215, 0.3375, 0.6088], ["O", 0.8727, 0.8169, 0.6415], ["O", 0.1029, 0.3388, 0.8736], ["O", 0.1803, 0.5145, 0.8182], ["Si", 0.0036, 0.6993, 0.8552], ["Zn", 0.3436, 0.8137, 0.8775], ["O", 0.2881, 0.2932, 0.7522], ["O", 0.5028, 0.3615, 0.7852], ["Zn", 0.147, 0.1562, 0.7249], ["O", 0.4902, 0.5284, 0.9674], ["O", 0.2098, 0.3592, 0.9643], ["Zn", 0.639, 0.1414, 0.8789], ["Zn", 0.1882, 0.7008, 0.618], ["O", 0.9992, 0.509, 0.601], ["O", 0.3403, 0.3625, 0.6407], ["Zn", 0.4855, 0.1667, 0.9469], ["Si", 0.0558, 0.4319, 0.7975], ["O", 0.3772, 0.7954, 0.6468], ["Zn", 0.1574, 0.9912, 0.617], ["O", 0.0918, 0.4363, 0.9239]]}, "structure_after_r2scan": {"lattice_angstrom": [[9.567, 5.524, 0.0], [-9.567, 5.524, 0.0], [0.0, 0.0, 49.919]], "sites_fractional": [["Ga", 0.0037, 0.5024, 0.5627], ["Ga", 0.1671, 0.8345, 0.5624], ["Ga", 0.9985, 0.9978, 0.5611], ["Ga", 0.1675, 0.3343, 0.5604], ["Ga", 0.3336, 0.667, 0.5621], ["Ga", 0.3319, 0.168, 0.5625], ["Ga", 0.4977, 0.4988, 0.5621], ["Ga", 0.6679, 0.8323, 0.5631], ["Ga", 0.5042, 0.0003, 0.5619], ["Ga", 0.6656, 0.3289, 0.5622], ["Ga", 0.8341, 0.6703, 0.5597], ["Ga", 0.8348, 0.1674, 0.5619], ["N", 0.1664, 0.6677, 0.5492], ["N", 0.3376, 0.0036, 0.5504], ["N", 0.1648, 0.1651, 0.5488], ["N", 0.333, 0.5009, 0.5484], ["N", 0.5035, 0.8342, 0.5496], ["N", 0.5011, 0.3319, 0.5497], ["N", 0.6631, 0.6651, 0.549], ["N", 0.8324, 0.0004, 0.5495], ["N", 0.669, 0.1665, 0.5486], ["N", 0.8331, 0.499, 0.5504], ["N", 0.0025, 0.8347, 0.5478], ["N", 0.0003, 0.3345, 0.5496], ["Ga", 0.1666, 0.6669, 0.5102], ["Ga", 0.3341, 0.0006, 0.5106], ["Ga", 0.1664, 0.1662, 0.5098], ["Ga", 0.3336, 0.5007, 0.5098], ["Ga", 0.5008, 0.8334, 0.5103], ["Ga", 0.5002, 0.3331, 0.5103], ["Ga", 0.6654, 0.6665, 0.5099], ["Ga", 0.8328, 0.9999, 0.5102], ["Ga", 0.6668, 0.1665, 0.5098], ["Ga", 0.8334, 0.4995, 0.5104], ["Ga", 0.0011, 0.8339, 0.5094], ["Ga", 1.0, 0.3337, 0.5101], ["N", 0.0, 0.5, 0.4972], ["N", 0.1667, 0.8333, 0.4972], ["N", 0.0, 0.0, 0.4972], ["N", 0.1667, 0.3333, 0.4972], ["N", 0.3333, 0.6667, 0.4972], ["N", 0.3333, 0.1667, 0.4972], ["N", 0.5, 0.5, 0.4972], ["N", 0.6667, 0.8333, 0.4972], ["N", 0.5, 0.0, 0.4972], ["N", 0.6667, 0.3333, 0.4972], ["N", 0.8333, 0.6667, 0.4972], ["N", 0.8333, 0.1667, 0.4972], ["Ga", 0.0, 0.5, 0.458], ["Ga", 0.1667, 0.8333, 0.458], ["Ga", 0.0, 0.0, 0.458], ["Ga", 0.1667, 0.3333, 0.458], ["Ga", 0.3333, 0.6667, 0.458], ["Ga", 0.3333, 0.1667, 0.458], ["Ga", 0.5, 0.5, 0.458], ["Ga", 0.6667, 0.8333, 0.458], ["Ga", 0.5, 0.0, 0.458], ["Ga", 0.6667, 0.3333, 0.458], ["Ga", 0.8333, 0.6667, 0.458], ["Ga", 0.8333, 0.1667, 0.458], ["N", 0.1667, 0.6667, 0.4452], ["N", 0.3333, 1.0, 0.4452], ["N", 0.1667, 0.1667, 0.4452], ["N", 0.3333, 0.5, 0.4452], ["N", 0.5, 0.8333, 0.4452], ["N", 0.5, 0.3333, 0.4452], ["N", 0.6667, 0.6667, 0.4452], ["N", 0.8333, 1.0, 0.4452], ["N", 0.6667, 0.1667, 0.4452], ["N", 0.8333, 0.5, 0.4452], ["N", 0.0, 0.8333, 0.4452], ["N", 1.0, 0.3333, 0.4452], ["Ga", 0.1667, 0.6667, 0.406], ["Ga", 0.3333, 1.0, 0.406], ["Ga", 0.1667, 0.1667, 0.406], ["Ga", 0.3333, 0.5, 0.406], ["Ga", 0.5, 0.8333, 0.406], ["Ga", 0.5, 0.3333, 0.406], ["Ga", 0.6667, 0.6667, 0.406], ["Ga", 0.8333, 1.0, 0.406], ["Ga", 0.6667, 0.1667, 0.406], ["Ga", 0.8333, 0.5, 0.406], ["Ga", 0.0, 0.8333, 0.406], ["Ga", 1.0, 0.3333, 0.406], ["N", 0.0, 0.5, 0.3932], ["N", 0.1667, 0.8333, 0.3932], ["N", 0.0, 0.0, 0.3932], ["N", 0.1667, 0.3333, 0.3932], ["N", 0.3333, 0.6667, 0.3932], ["N", 0.3333, 0.1667, 0.3932], ["N", 0.5, 0.5, 0.3932], ["N", 0.6667, 0.8333, 0.3932], ["N", 0.5, 0.0, 0.3932], ["N", 0.6667, 0.3333, 0.3932], ["N", 0.8333, 0.6667, 0.3932], ["N", 0.8333, 0.1667, 0.3932], ["Ga", 0.0, 0.5, 0.3539], ["Ga", 0.1667, 0.8333, 0.3539], ["Ga", 0.0, 0.0, 0.3539], ["Ga", 0.1667, 0.3333, 0.3539], ["Ga", 0.3333, 0.6667, 0.3539], ["Ga", 0.3333, 0.1667, 0.3539], ["Ga", 0.5, 0.5, 0.3539], ["Ga", 0.6667, 0.8333, 0.3539], ["Ga", 0.5, 0.0, 0.3539], ["Ga", 0.6667, 0.3333, 0.3539], ["Ga", 0.8333, 0.6667, 0.3539], ["Ga", 0.8333, 0.1667, 0.3539], ["N", 0.1667, 0.6667, 0.3411], ["N", 0.3333, 1.0, 0.3411], ["N", 0.1667, 0.1667, 0.3411], ["N", 0.3333, 0.5, 0.3411], ["N", 0.5, 0.8333, 0.3411], ["N", 0.5, 0.3333, 0.3411], ["N", 0.6667, 0.6667, 0.3411], ["N", 0.8333, 1.0, 0.3411], ["N", 0.6667, 0.1667, 0.3411], ["N", 0.8333, 0.5, 0.3411], ["N", 0.0, 0.8333, 0.3411], ["N", 1.0, 0.3333, 0.3411], ["H", 0.3333, 1.0, 0.3207], ["H", 0.1667, 0.1667, 0.3207], ["H", 0.3333, 0.5, 0.3207], ["H", 0.5, 0.8333, 0.3207], ["H", 0.6667, 0.6667, 0.3207], ["H", 0.6667, 0.1667, 0.3207], ["H", 0.8333, 0.5, 0.3207], ["H", 0.0, 0.8333, 0.3207], ["H", 1.0, 0.3333, 0.3207], ["Ga", 0.9973, 0.5031, 0.9994], ["Ga", 0.1674, 0.8364, 0.0014], ["Ga", 0.9931, 0.9944, 0.9985], ["Ga", 0.1689, 0.3349, 0.0011], ["Ga", 0.3346, 0.6633, 0.0004], ["Ga", 0.3305, 0.1647, 0.0001], ["Ga", 0.4969, 0.4992, 0.0027], ["Ga", 0.6774, 0.8266, 0.9992], ["Ga", 0.5035, 0.9975, 0.9992], ["Ga", 0.6654, 0.3342, 0.9987], ["Ga", 0.8265, 0.6833, 0.9992], ["Ga", 0.8376, 0.1698, 0.9987], ["N", 0.1684, 0.6689, 0.012], ["N", 0.3384, 0.0011, 0.0129], ["N", 0.164, 0.1641, 0.0125], ["N", 0.3298, 0.4993, 0.015], ["N", 0.5065, 0.8312, 0.0109], ["N", 0.4968, 0.3295, 0.0125], ["N", 0.6602, 0.6604, 0.0158], ["N", 0.8347, 0.0043, 0.0127], ["N", 0.6688, 0.1665, 0.0119], ["N", 0.8299, 0.5081, 0.0109], ["N", 0.0012, 0.8352, 0.0132], ["N", 0.0012, 0.3374, 0.0124], ["Ga", 0.1667, 0.6665, 0.0516], ["Ga", 0.3347, 0.0006, 0.0519], ["Ga", 0.1661, 0.166, 0.0516], ["Ga", 0.3327, 0.4999, 0.0529], ["Ga", 0.5018, 0.8331, 0.0511], ["Ga", 0.4998, 0.3325, 0.0517], ["Ga", 0.6664, 0.6663, 0.0533], ["Ga", 0.8339, 0.0011, 0.0515], ["Ga", 0.6673, 0.1665, 0.0512], ["Ga", 0.8322, 0.5017, 0.0508], ["Ga", 0.9995, 0.8336, 0.052], ["Ga", 0.9999, 0.3336, 0.0515], ["N", 0.0, 0.5, 0.0648], ["N", 0.1667, 0.8333, 0.0648], ["N", 0.0, 0.0, 0.0648], ["N", 0.1667, 0.3333, 0.0648], ["N", 0.3333, 0.6667, 0.0648], ["N", 0.3333, 0.1667, 0.0648], ["N", 0.5, 0.5, 0.0648], ["N", 0.6667, 0.8333, 0.0648], ["N", 0.5, 0.0, 0.0648], ["N", 0.6667, 0.3333, 0.0648], ["N", 0.8333, 0.6667, 0.0648], ["N", 0.8333, 0.1667, 0.0648], ["Ga", 0.0, 0.5, 0.1041], ["Ga", 0.1667, 0.8333, 0.1041], ["Ga", 0.0, 0.0, 0.1041], ["Ga", 0.1667, 0.3333, 0.1041], ["Ga", 0.3333, 0.6667, 0.1041], ["Ga", 0.3333, 0.1667, 0.1041], ["Ga", 0.5, 0.5, 0.1041], ["Ga", 0.6667, 0.8333, 0.1041], ["Ga", 0.5, 0.0, 0.1041], ["Ga", 0.6667, 0.3333, 0.1041], ["Ga", 0.8333, 0.6667, 0.1041], ["Ga", 0.8333, 0.1667, 0.1041], ["N", 0.1667, 0.6667, 0.1169], ["N", 0.3333, 1.0, 0.1169], ["N", 0.1667, 0.1667, 0.1169], ["N", 0.3333, 0.5, 0.1169], ["N", 0.5, 0.8333, 0.1169], ["N", 0.5, 0.3333, 0.1169], ["N", 0.6667, 0.6667, 0.1169], ["N", 0.8333, 1.0, 0.1169], ["N", 0.6667, 0.1667, 0.1169], ["N", 0.8333, 0.5, 0.1169], ["N", 0.0, 0.8333, 0.1169], ["N", 1.0, 0.3333, 0.1169], ["Ga", 0.1667, 0.6667, 0.1561], ["Ga", 0.3333, 1.0, 0.1561], ["Ga", 0.1667, 0.1667, 0.1561], ["Ga", 0.3333, 0.5, 0.1561], ["Ga", 0.5, 0.8333, 0.1561], ["Ga", 0.5, 0.3333, 0.1561], ["Ga", 0.6667, 0.6667, 0.1561], ["Ga", 0.8333, 1.0, 0.1561], ["Ga", 0.6667, 0.1667, 0.1561], ["Ga", 0.8333, 0.5, 0.1561], ["Ga", 0.0, 0.8333, 0.1561], ["Ga", 1.0, 0.3333, 0.1561], ["N", 0.0, 0.5, 0.1689], ["N", 0.1667, 0.8333, 0.1689], ["N", 0.0, 0.0, 0.1689], ["N", 0.1667, 0.3333, 0.1689], ["N", 0.3333, 0.6667, 0.1689], ["N", 0.3333, 0.1667, 0.1689], ["N", 0.5, 0.5, 0.1689], ["N", 0.6667, 0.8333, 0.1689], ["N", 0.5, 0.0, 0.1689], ["N", 0.6667, 0.3333, 0.1689], ["N", 0.8333, 0.6667, 0.1689], ["N", 0.8333, 0.1667, 0.1689], ["Ga", 0.0, 0.5, 0.2081], ["Ga", 0.1667, 0.8333, 0.2081], ["Ga", 0.0, 0.0, 0.2081], ["Ga", 0.1667, 0.3333, 0.2081], ["Ga", 0.3333, 0.6667, 0.2081], ["Ga", 0.3333, 0.1667, 0.2081], ["Ga", 0.5, 0.5, 0.2081], ["Ga", 0.6667, 0.8333, 0.2081], ["Ga", 0.5, 0.0, 0.2081], ["Ga", 0.6667, 0.3333, 0.2081], ["Ga", 0.8333, 0.6667, 0.2081], ["Ga", 0.8333, 0.1667, 0.2081], ["N", 0.1667, 0.6667, 0.2209], ["N", 0.3333, 1.0, 0.2209], ["N", 0.1667, 0.1667, 0.2209], ["N", 0.3333, 0.5, 0.2209], ["N", 0.5, 0.8333, 0.2209], ["N", 0.5, 0.3333, 0.2209], ["N", 0.6667, 0.6667, 0.2209], ["N", 0.8333, 1.0, 0.2209], ["N", 0.6667, 0.1667, 0.2209], ["N", 0.8333, 0.5, 0.2209], ["N", 0.0, 0.8333, 0.2209], ["N", 1.0, 0.3333, 0.2209], ["H", 0.3333, 1.0, 0.2414], ["H", 0.1667, 0.1667, 0.2414], ["H", 0.3333, 0.5, 0.2414], ["H", 0.5, 0.8333, 0.2414], ["H", 0.6667, 0.6667, 0.2414], ["H", 0.6667, 0.1667, 0.2414], ["H", 0.8333, 0.5, 0.2414], ["H", 0.0, 0.8333, 0.2414], ["H", 1.0, 0.3333, 0.2414], ["Si", 0.3502, 0.5056, 0.9525], ["O", 0.1054, 0.7067, 0.6536], ["O", 0.0895, 0.6674, 0.9228], ["O", 0.288, 0.6082, 0.8699], ["O", 0.3369, 0.6863, 0.5979], ["Zn", 0.2386, 0.4652, 0.8974], ["O", 0.5458, 0.3723, 0.673], ["O", 0.1105, 0.6239, 0.7381], ["O", 0.6463, 0.6173, 0.7921], ["O", 0.5691, 0.1443, 0.6938], ["Zn", 0.3595, 0.574, 0.8371], ["Si", 0.0317, 0.6454, 0.7641], ["Si", 0.2553, 0.7625, 0.6698], ["O", 0.9644, 0.9962, 0.8034], ["O", 0.4079, 0.9025, 0.7481], ["O", 0.1731, 0.3327, 0.5981], ["O", 0.7843, 0.3689, 0.6732], ["O", 0.1639, 0.9794, 0.9187], ["Zn", 0.0871, 0.9445, 0.7856], ["O", 0.9667, 0.0609, 0.8584], ["Zn", 0.8412, 0.9696, 0.9434], ["O", 0.5771, 0.4906, 0.7255], ["O", 0.2866, 0.0822, 0.7828], ["O", 0.973, 0.7635, 0.8305], ["O", 0.2966, 0.9143, 0.6836], ["O", 0.7568, 0.5402, 0.6404], ["O", 0.2742, 0.1293, 0.7005], ["Zn", 0.0674, 0.8042, 0.9024], ["O", 0.8335, 0.6873, 0.5963], ["O", 0.6709, 0.1477, 0.6435], ["Si", 0.988, 0.2769, 0.6853], ["Zn", 0.8468, 0.5165, 0.6124], ["O", 0.1026, 0.3545, 0.7732], ["O", 0.6448, 0.3002, 0.963], ["Zn", 0.7674, 0.2571, 0.9419], ["O", 0.2997, 0.1833, 0.5995], ["Zn", 0.0154, 0.3399, 0.6179], ["O", 0.4743, 0.7542, 0.8213], ["O", 0.9739, 0.4928, 0.9637], ["Zn", 0.1018, 0.4775, 0.8556], ["O", 0.1561, 0.786, 0.8679], ["Si", 0.7131, 0.4637, 0.6686], ["O", 0.4982, 0.9837, 0.8025], ["O", 0.0254, 0.9835, 0.7479], ["O", 0.3206, 0.6364, 0.963], ["Zn", 0.3296, 0.9273, 0.7821], ["Si", 0.4894, 0.4841, 0.798], ["Zn", 0.9692, 0.919, 0.8404], ["Si", 0.3813, 0.2219, 0.7661], ["O", 0.5595, 0.64, 0.6829], ["O", 0.2505, 0.6589, 0.6932], ["O", 0.5556, 0.0174, 0.5989], ["Zn", 0.4884, 0.2954, 0.7091], ["O", 0.6699, 0.3091, 0.8643], ["Si", 0.5392, 0.9508, 0.9323], ["O", 0.3851, 0.513, 0.7779], ["O", 0.7971, 0.8094, 0.9739], ["Zn", 0.703, 0.6064, 0.7565], ["O", 0.3126, 0.1339, 0.9617], ["O", 0.3974, 0.8476, 0.9157], ["Zn", 0.5583, 0.9265, 0.7678], ["O", 0.1313, 0.7948, 0.7785], ["Si", 0.1614, 0.5496, 0.7169], ["O", 0.0408, 0.0234, 0.9613], ["Zn", 0.2578, 0.7562, 0.9439], ["Zn", 0.938, 0.7412, 0.6631], ["O", 0.6903, 0.8277, 0.6008], ["Zn", 0.1604, 0.2027, 0.6625], ["Zn", 0.4586, 0.0299, 0.7215], ["O", 0.8957, 0.6708, 0.8811], ["O", 0.9111, 0.2852, 0.8126], ["O", 0.9603, 0.5251, 0.8495], ["O", 0.7788, 0.5981, 0.6894], ["Si", 0.8343, 0.824, 0.6111], ["O", 0.4576, 0.4629, 0.5977], ["Zn", 0.7825, 0.4677, 0.8854], ["Si", 0.1997, 0.9879, 0.6827], ["O", 0.0378, 0.3, 0.6537], ["O", 0.0746, 0.2042, 0.6964], ["O", 0.8209, 0.1676, 0.687], ["Zn", 0.8783, 0.9787, 0.7677], ["Zn", 0.4602, 0.4868, 0.6623], ["O", 0.7061, 0.9651, 0.8259], ["Si", 0.1659, 0.9963, 0.9502], ["O", 0.4426, 0.4677, 0.828], ["O", 0.4597, 0.1939, 0.7417], ["Zn", 0.4949, 0.8273, 0.6179], ["O", 0.7486, 0.7552, 0.7248], ["Si", 0.999, 0.5063, 0.9317], ["O", 0.989, 0.5125, 0.7835], ["Si", 0.7025, 0.1988, 0.6753], ["Zn", 0.8969, 0.1103, 0.8248], ["Zn", 0.9459, 0.8113, 0.7266], ["O", 0.8443, 0.4212, 0.9181], ["O", 0.6913, 0.8801, 0.7701], ["O", 0.8263, 0.1814, 0.8707], ["O", 0.1801, 0.0409, 0.6529], ["Zn", 0.6557, 0.7877, 0.8051], ["O", 0.6515, 0.9042, 0.9357], ["Zn", 0.8143, 0.3199, 0.8424], ["Si", 0.6823, 0.1659, 0.6115], ["O", 0.4997, 0.9547, 0.8578], ["Si", 0.9599, 0.1674, 0.8807], ["O", 0.6775, 0.3033, 0.5996], ["O", 0.1658, 0.8593, 0.9644], ["O", 0.255, 0.4916, 0.7315], ["O", 0.373, 0.4956, 0.9218], ["Si", 0.2552, 0.4148, 0.7593], ["O", 0.9745, 0.9654, 0.5978], ["O", 0.9543, 0.1166, 0.9118], ["O", 0.899, 0.6537, 0.7521], ["O", 0.478, 0.9753, 0.9616], ["O", 0.1714, 0.8455, 0.5987], ["Si", 0.6562, 0.6257, 0.7054], ["O", 0.0299, 0.4166, 0.7024], ["O", 0.86, 0.169, 0.9615], ["Zn", 0.0437, 0.2559, 0.9406], ["O", 0.8329, 0.1869, 0.5999], ["O", 0.0452, 0.871, 0.693], ["O", 0.5968, 0.1108, 0.919], ["Si", 0.5407, 0.92, 0.8284], ["Si", 0.3165, 0.3348, 0.6096], ["O", 0.8653, 0.8329, 0.6419], ["O", 0.0978, 0.3193, 0.874], ["O", 0.1697, 0.4976, 0.8183], ["Si", 0.9997, 0.6869, 0.8555], ["Zn", 0.3367, 0.7993, 0.8775], ["O", 0.2745, 0.2774, 0.752], ["O", 0.4907, 0.3499, 0.7844], ["Zn", 0.1389, 0.1362, 0.7255], ["O", 0.4882, 0.5272, 0.9676], ["O", 0.2085, 0.3587, 0.9644], ["Zn", 0.6281, 0.1284, 0.8787], ["Zn", 0.1885, 0.6993, 0.6176], ["O", 0.0065, 0.5034, 0.6009], ["O", 0.3151, 0.3494, 0.6418], ["Zn", 0.4826, 0.1592, 0.9464], ["Si", 0.0455, 0.4162, 0.7976], ["O", 0.3672, 0.7849, 0.6469], ["Zn", 0.1523, 0.9871, 0.6165], ["O", 0.0845, 0.4295, 0.9233]]}, "definitions": "The barrier for holes is the channel's valence edge less the insulator's, and that for electrons is the insulator's conduction edge less the channel's. By our own rule, the glass's valence edge passes over one filled level for every 20 anions, which in oxides usually puts it 0.2 to 0.7 eV under the highest, and with nitrogen can put it further. Its conduction edge passes over up to as many empty levels that are spread over fewer than ten atoms.", "run_times": ["r²SCAN and HSE06 on the channel's crystal (4 atoms): 11 s on 16 vCPUs (Intel Xeon).", "melt, quench and vibrations of the glass with PET-MAD, 6 runs (127 atoms): 2,845 to 3,026 s each on 4 vCPUs (AMD EPYC).", "r²SCAN relaxation of the glass in the DFT code, 6 runs (127 atoms): 466 to 552 s each on 16 vCPUs (AMD EPYC, Intel Xeon).", "levels of the glass in the DFT code, once with HSE06 and twice with dielectric-dependent PBE0, 6 runs (127 atoms): 373 to 699 s each on 16 vCPUs (AMD EPYC).", "melt and quench of the insulator on the channel with PET-MAD, 10 runs (309 atoms): 1,038 to 3,419 s each on 16 vCPUs (AMD EPYC, Intel Xeon).", "r²SCAN relaxation of the stack in the DFT code, 10 runs (399 atoms): 291 to 876 s each on 16 vCPUs (AMD EPYC, Intel Xeon)."]}